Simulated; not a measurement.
{"formula": "Ti3Cu2", "space_group": "I4/mmm", "property": "optical response and colour of a metal", "method": {"name": "r²SCAN", "program": "dft", "known_error": "In our tests on 21 metals, its reflectance near 633 nm missed the measured one by 4 percentage points in the median, but by 19 to 28 in copper, TiN and AuAl₂, and in an earlier test by 38 in VN."}, "notes": ["The spectrum is that of independent particles, without local fields or spin–orbit coupling. The free electrons' damping isn't calculated, but taken as 0.1 eV. The transitions between bands are smeared by 0.1 eV, and their lifetimes, which would smooth peaks and dips, are left out.", "A reflectance is a flat surface's at normal incidence, and the colour is that of its mirror reflection in daylight. They and ε are means over polarisations. The film is free-standing and has that mean ε, and the sunlight is AM1.5G. The sphere is far smaller than the wavelength, and a value for a range is a mean over photon energy.", "r²SCAN puts the filled d bands of Cu too high, so any transitions from them begin too low, in a true metal by some tenths of an eV.", "The lowest plasmon is taken as the first energy at which ε₁ rises through zero with an ε₂ under 2, or under 5 if that zero is sharp. The strongest peak of energy loss can lie far higher. Over 8 eV ε₁ often grazes zero, so the plasmon can be many eV wide, and another zero could have counted. Its energy hasn't been tested against measurement."], "values": {"unscreened_plasma_energy_of_free_electrons_eV": 3.81, "least_unscreened_plasma_energy_over_polarisations_eV": 2.93, "polarisation_of_plasmon_and_onset": "across c", "lowest_plasmon_eV": 15.59, "interband_onset_eV": null, "reflectance_percent": {"450 nm": 54, "550 nm": 53, "633 nm": 58, "650 nm": 57}, "permittivity_at_633_nm": {"ε1": 0.41, "ε2": 27}, "interband_ε2": {"0.5 eV": 81, "0.75 eV": 32, "1 eV": 18, "1.25 eV": 25, "1.5 eV": 26, "2 eV": 26, "3 eV": 15, "5 eV": 8.6}, "colour_CIELAB": {"L*": 79, "a*": 4, "b*": 1, "C*": 4}, "sunlight_absorbed_by_an_opaque_piece_percent": 42, "daylight_through_a_10_nm_film_percent": 21, "width_of_hyperbolic_range_eV": 0.0, "absorption_of_a_small_sphere_in_water_um2_per_um3": {"400 to 700 nm": 13, "700 to 1350 nm": 5.0}, "mean_interband_ε2_from_800_to_2500_nm": 31}, "structure": {"cell": {"a": 3.081, "c": 15.528}, "sites": [["Ti", "2a", 0, 0, 0], ["Ti", "4e", 0, 0, 0.3847], ["Cu", "4e", 0, 0, 0.2086]], "relaxed_in": "r²SCAN", "starting_structure": "a calculated one from the Alexandria database"}, "ground_state": {"method": "r²SCAN", "program": "dft", "energy_above_hull_meV_per_atom": 56, "magnetic_order": "none"}, "notes_on_the_results": {"notes": ["The free electrons' plasma energy is 3.81 eV (4.2 across c and 2.9 along c). The plasmon is given for light polarised across c, where the crystal conducts best. That polarisation's ε₁ first rises through zero at 1.41 eV, but with an ε₂ of 24 that is too damped to count as a plasmon. The lowest zero that is sharp, or has little loss, is the plasmon at 15.59 eV.", "Up to 8 eV, the mean ε₂ of the transitions between bands has a local peak of 27 at 1.8 eV. For light polarised across c, the ε₂ of the transitions between bands is already over 1 at 0.3 eV, the lowest energy that is looked at, so no onset is given. A clear window, in which it stays under 1 just above the plasmon, is looked for only where the plasmon lies under 5 eV.", "At 633 nm, by axis, ε is −0.30 + 25i across c and 1.8 + 31i along c. Depending on the polarisation, it reflects 57% across c and 60% along c, a contrast of 3 points.", "The absorption of a small sphere of it in water has no strong, clear peak between 0.5 and 5 eV, but rises to 61 μm² per μm³ by 5 eV. The sphere's plasmon needs ε₁ near −3.5 and a small ε₂.", "From 0.84 eV to 1.41 eV, ε₁ is negative for one polarisation and positive for another, and that is the widest of several such stretches. But to count as hyperbolic it has to be larger in size than ε₂ in both, and no such range is 0.05 eV wide. Within that stretch it comes nearest at 0.93 eV, where ε is −17 + 23i across c and 9.6 + 13i along c."]}, "run_times": {"this_property": ["r²SCAN single point with independent-particle optics (5 atoms, 800 k-points, 400-point k-mesh for the optics, 78 bands, k·p interpolation between the k-points): 34 s on 4 vCPUs (AMD EPYC)."]}}